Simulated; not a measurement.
{"formula": "NaLi2GdBi2", "space_group": "P-3m1", "property": "Mössbauer parameters", "of": {"nucleus": "155Gd"}, "method": {"name": "r²SCAN", "program": "dft", "known_error": "In our tests its isomer shifts missed 17 measured ones by 0.02 mm/s on average, of a range of 0.7."}, "notes": ["The parameters are for atoms at rest. Velocities are for the γ ray of 86.5 keV. The coupling is eQVzz, for the ground level's tabulated quadrupole moment Q of +1270 mb (Stone, IAEA, INDC(NDS)-0833, 2021).", "The isomer shift is against a source in SmPd₃, from the density at the nucleus by a straight line that is fitted to the measured shifts of 17 sites. Thirteen of those sites are in closely related silicides, and none is in an oxide. In our tests on three metals, Vzz was 0.4 to 1.6 times the measured one.", "Spin–orbit coupling is left out, which can move the gradients at and beside Gd and Bi. In our tests it moved some heavy elements' by next to nothing, and Bi's in Bi₂Se₃ by over half.", "The gradients are those of the magnetic state, whose order, uneven filling of the orbitals or slight distortion can give a site a gradient or an asymmetry that the structure's symmetry forbids.", "The remaining notes are on the crystal's structure and ground state.", "Without spin–orbit coupling, the gap in r²SCAN of a compound of Pb, Bi or Po can be far wider than the real one, as it is in PbTe and Bi₂Te₃.", "With spin–orbit coupling a gap in r²SCAN is usually too narrow, so it needn't be nearer the real one than the gap without.", "r²SCAN can choose the wrong magnetic order, or give one to a crystal that really has none."], "values": {"sites": {"Gd": {"isomer_shift_mm_per_s": 0.58, "quadrupole_coupling_mm_per_s": -0.59, "Vzz_1e21_V_per_m2": -1.34, "asymmetry": 0.07, "Vzz_axis": "along c"}}}, "structure": {"cell": {"a": 4.735, "c": 7.57}, "sites": [["Na", "1a", 0, 0, 0], ["Li", "2d", "1/3", "2/3", 0.1647], ["Gd", "1b", 0, 0, 0.5], ["Bi", "2d", "1/3", "2/3", 0.74]], "relaxed_in": "r²SCAN", "starting_structure": "a calculated one, made by putting other elements into a structure from the Materials Project or the Crystallography Open Database and relaxing it with the learned potential PET-OMat"}, "ground_state": {"method": "r²SCAN", "program": "dft", "energy_above_hull_meV_per_atom": 0, "magnetic_order": "antiferromagnetic"}, "notes_on_the_results": {"notes": ["No hyperfine field is given, since in our tests at Eu and Gd its contact part was 3 to 8 times the whole measured field."]}, "run_times": {"this_property": ["r²SCAN single point with electric field gradients (12 atoms, 378 k-points, spin-polarised): 34 s on 16 vCPUs (Intel Xeon)."]}}